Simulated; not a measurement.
{"formula": "BaSiO3", "space_group": "C2/c", "property": "shifts of the vibrations at Γ with pressure", "method": {"name": "harmonic modes at Γ, from force constants by perturbation theory in r²SCAN, in cells with 2% less and more volume, with the shape and atoms relaxed", "program": "The DFT code, with our own scripts for the modes and their slopes", "known_error": "In our tests on 14 insulators without moments, half of 62 measured slopes, all under 10 cm⁻¹ per GPa, were met within 0.4, and nine in ten within 1.1."}, "notes": ["A Grüneisen parameter is −d ln ν/d ln V, and a slope is that times the frequency over the bulk modulus, both at zero pressure and 0 K.", "In our tests, two codes' Grüneisen parameters differed by up to 0.15 for lines above 170 cm⁻¹, and mostly by up to 0.4 for those from 90 to 150, and none under 90 was compared. For a line near 90 cm⁻¹ that pressure softens fast, they were −5.9 and −4.4.", "Polar modes are taken at their transverse frequencies.", "The cell's angles change too, so the axes' changes needn't add up to the volume's.", "The remaining notes are on the crystal's structure and ground state.", "The gap in r²SCAN is typically 20 to 30% too narrow, by our tests."], "structure": {"cell": {"a": 12.977, "b": 7.513, "c": 11.343, "beta": 111.82}, "sites": [["Ba", "4c", 0.25, 0.25, 0], ["Ba", "8f", 0.0879, 0.2376, 0.4991], ["Si", "4e", 0, 0.8208, 0.25], ["Si", "8f", 0.1188, 0.463, 0.2466], ["O", "4e", 0, 0.3796, 0.25], ["O", "8f", 0.0448, 0.0763, 0.8826], ["O", "8f", 0.101, 0.316, 0.748], ["O", "8f", 0.125, 0.4121, 0.1128], ["O", "8f", 0.2145, 0.4122, 0.379]], "relaxed_in": "r²SCAN", "starting_structure": "a calculated one from the Alexandria database"}, "values": {"highest_mode_slope_cm-1_per_GPa": 7.3, "highest_mode_gruneisen_parameter": 0.44, "least_gruneisen_parameter_of_modes_from_50_cm-1": -0.05, "modes": [{"frequency_cm-1": 65, "symmetry": "Au", "allowed_in": "infrared", "gruneisen_parameter": 2.0, "slope_cm-1_per_GPa": 2.0, "kinetic_energy_and_motion": "Ba 93%"}, {"frequency_cm-1": 69, "symmetry": "Bu", "allowed_in": "infrared", "gruneisen_parameter": 1.7, "slope_cm-1_per_GPa": 1.7, "kinetic_energy_and_motion": "Ba 94%"}, {"frequency_cm-1": 94, "symmetry": "Bg", "allowed_in": "Raman", "gruneisen_parameter": 2.6, "slope_cm-1_per_GPa": 3.6, "kinetic_energy_and_motion": "Ba 93%"}, {"frequency_cm-1": 95, "symmetry": "Bu", "allowed_in": "infrared", "gruneisen_parameter": 2.3, "slope_cm-1_per_GPa": 3.2, "kinetic_energy_and_motion": "Ba 93%"}, {"frequency_cm-1": 97, "symmetry": "Ag", "allowed_in": "Raman", "gruneisen_parameter": 2.2, "slope_cm-1_per_GPa": 3.1, "kinetic_energy_and_motion": "Ba 97%"}, {"frequency_cm-1": 98, "symmetry": "Au", "allowed_in": "infrared", "gruneisen_parameter": 2.3, "slope_cm-1_per_GPa": 3.4, "kinetic_energy_and_motion": "Ba 97%"}, {"frequency_cm-1": 105, "symmetry": "Bu", "allowed_in": "infrared", "gruneisen_parameter": 1.8, "slope_cm-1_per_GPa": 2.9, "kinetic_energy_and_motion": "Ba 93%"}, {"frequency_cm-1": 105, "symmetry": "Au", "allowed_in": "infrared", "gruneisen_parameter": 1.9, "slope_cm-1_per_GPa": 2.9, "kinetic_energy_and_motion": "Ba 94%"}, {"frequency_cm-1": 106, "symmetry": "Ag", "allowed_in": "Raman", "gruneisen_parameter": 2.0, "slope_cm-1_per_GPa": 3.1, "kinetic_energy_and_motion": "Ba 93%"}, {"frequency_cm-1": 106, "symmetry": "Bg", "allowed_in": "Raman", "gruneisen_parameter": 1.5, "slope_cm-1_per_GPa": 2.4, "kinetic_energy_and_motion": "Ba 94%"}, {"frequency_cm-1": 108, "symmetry": "Ag", "allowed_in": "Raman", "gruneisen_parameter": 1.6, "slope_cm-1_per_GPa": 2.6, "kinetic_energy_and_motion": "Ba 73%, O 15%"}, {"frequency_cm-1": 108, "symmetry": "Bg", "allowed_in": "Raman", "gruneisen_parameter": 1.8, "slope_cm-1_per_GPa": 2.8, "kinetic_energy_and_motion": "Ba 76%"}, {"frequency_cm-1": 110, "symmetry": "Bu", "allowed_in": "infrared", "gruneisen_parameter": 1.6, "slope_cm-1_per_GPa": 2.7, "kinetic_energy_and_motion": "Ba 89%"}, {"frequency_cm-1": 111, "symmetry": "Au", "allowed_in": "infrared", "gruneisen_parameter": 1.6, "slope_cm-1_per_GPa": 2.7, "kinetic_energy_and_motion": "Ba 87%"}, {"frequency_cm-1": 134, "symmetry": "Bg", "allowed_in": "Raman", "gruneisen_parameter": 1.7, "slope_cm-1_per_GPa": 3.4, "kinetic_energy_and_motion": "O 71%, Si 27%; turns Si₃O₉ groups"}, {"frequency_cm-1": 134, "symmetry": "Bu", "allowed_in": "infrared", "gruneisen_parameter": 2.0, "slope_cm-1_per_GPa": 4.1, "kinetic_energy_and_motion": "O 67%, Si 25%; turns Si₃O₉ groups"}, {"frequency_cm-1": 139, "symmetry": "Au", "allowed_in": "infrared", "gruneisen_parameter": 3.0, "slope_cm-1_per_GPa": 6.3, "kinetic_energy_and_motion": "Ba 48%, O 34%, Si 17%"}, {"frequency_cm-1": 143, "symmetry": "Bu", "allowed_in": "infrared", "gruneisen_parameter": 2.6, "slope_cm-1_per_GPa": 5.6, "kinetic_energy_and_motion": "Ba 41%, O 41%, Si 18%"}, {"frequency_cm-1": 143, "symmetry": "Bg", "allowed_in": "Raman", "gruneisen_parameter": 2.1, "slope_cm-1_per_GPa": 4.4, "kinetic_energy_and_motion": "O 51%, Si 28%, Ba 21%; shifts Si₃O₉ groups"}, {"frequency_cm-1": 143, "symmetry": "Ag", "allowed_in": "Raman", "gruneisen_parameter": 2.0, "slope_cm-1_per_GPa": 4.2, "kinetic_energy_and_motion": "O 46%, Ba 29%, Si 25%; shifts Si₃O₉ groups"}, {"frequency_cm-1": 147, "symmetry": "Au", "allowed_in": "infrared", "gruneisen_parameter": 1.3, "slope_cm-1_per_GPa": 2.9, "kinetic_energy_and_motion": "Ba 52%, O 41%"}, {"frequency_cm-1": 155, "symmetry": "Au", "allowed_in": "infrared", "gruneisen_parameter": 1.4, "slope_cm-1_per_GPa": 3.2, "kinetic_energy_and_motion": "Ba 54%, O 41%"}, {"frequency_cm-1": 155, "symmetry": "Bu", "allowed_in": "infrared", "gruneisen_parameter": 1.3, "slope_cm-1_per_GPa": 3.0, "kinetic_energy_and_motion": "O 78%; turns Si₃O₉ groups"}, {"frequency_cm-1": 166, "symmetry": "Ag", "allowed_in": "Raman", "gruneisen_parameter": 1.1, "slope_cm-1_per_GPa": 2.7, "kinetic_energy_and_motion": "O 80%, Si 15%; turns Si₃O₉ groups"}, {"frequency_cm-1": 167, "symmetry": "Bg", "allowed_in": "Raman", "gruneisen_parameter": 1.0, "slope_cm-1_per_GPa": 2.5, "kinetic_energy_and_motion": "O 87%"}, {"frequency_cm-1": 172, "symmetry": "Au", "allowed_in": "infrared", "gruneisen_parameter": 1.67, "slope_cm-1_per_GPa": 4.3, "kinetic_energy_and_motion": "O 91%; bends Si₃O₉ groups"}, {"frequency_cm-1": 172, "symmetry": "Bu", "allowed_in": "infrared", "gruneisen_parameter": 1.3, "slope_cm-1_per_GPa": 3.3, "kinetic_energy_and_motion": "O 85%"}, {"frequency_cm-1": 176, "symmetry": "Bg", "allowed_in": "Raman", "gruneisen_parameter": 1.82, "slope_cm-1_per_GPa": 4.8, "kinetic_energy_and_motion": "O 85%"}, {"frequency_cm-1": 183, "symmetry": "Bg", "allowed_in": "Raman", "gruneisen_parameter": 1.03, "slope_cm-1_per_GPa": 2.8, "kinetic_energy_and_motion": "O 92%; bends Si₃O₉ groups"}, {"frequency_cm-1": 186, "symmetry": "Bu", "allowed_in": "infrared", "gruneisen_parameter": 1.46, "slope_cm-1_per_GPa": 4.0, "kinetic_energy_and_motion": "O 96%; bends Si₃O₉ groups"}, {"frequency_cm-1": 190, "symmetry": "Ag", "allowed_in": "Raman", "gruneisen_parameter": 1.59, "slope_cm-1_per_GPa": 4.5, "kinetic_energy_and_motion": "O 97%; bends Si₃O₉ groups"}, {"frequency_cm-1": 196, "symmetry": "Bu", "allowed_in": "infrared", "gruneisen_parameter": 2.61, "slope_cm-1_per_GPa": 7.7, "kinetic_energy_and_motion": "O 57%, Ba 27%, Si 16%"}, {"frequency_cm-1": 205, "symmetry": "Bg", "allowed_in": "Raman", "gruneisen_parameter": 2.11, "slope_cm-1_per_GPa": 6.4, "kinetic_energy_and_motion": "O 68%, Si 32%; shifts Si₃O₉ groups"}, {"frequency_cm-1": 269, "symmetry": "Bu", "allowed_in": "infrared", "gruneisen_parameter": 0.66, "slope_cm-1_per_GPa": 2.7, "kinetic_energy_and_motion": "O 78%, Si 21%; bends Si₃O₉ groups"}, {"frequency_cm-1": 273, "symmetry": "Ag", "allowed_in": "Raman", "gruneisen_parameter": 0.8, "slope_cm-1_per_GPa": 3.3, "kinetic_energy_and_motion": "O 78%, Si 21%; bends Si₃O₉ groups"}, {"frequency_cm-1": 282, "symmetry": "Au", "allowed_in": "infrared", "gruneisen_parameter": 0.46, "slope_cm-1_per_GPa": 1.9, "kinetic_energy_and_motion": "O 78%, Si 22%; bends Si₃O₉ groups"}, {"frequency_cm-1": 283, "symmetry": "Bg", "allowed_in": "Raman", "gruneisen_parameter": 0.58, "slope_cm-1_per_GPa": 2.5, "kinetic_energy_and_motion": "O 76%, Si 23%; bends Si₃O₉ groups"}, {"frequency_cm-1": 284, "symmetry": "Au", "allowed_in": "infrared", "gruneisen_parameter": 0.67, "slope_cm-1_per_GPa": 2.8, "kinetic_energy_and_motion": "O 99%; bends Si₃O₉ groups"}, {"frequency_cm-1": 284, "symmetry": "Ag", "allowed_in": "Raman", "gruneisen_parameter": 0.68, "slope_cm-1_per_GPa": 2.9, "kinetic_energy_and_motion": "O 98%; bends Si₃O₉ groups"}, {"frequency_cm-1": 312, "symmetry": "Au", "allowed_in": "infrared", "gruneisen_parameter": 0.7, "slope_cm-1_per_GPa": 3.3, "kinetic_energy_and_motion": "O 89%; bends Si₃O₉ groups"}, {"frequency_cm-1": 313, "symmetry": "Ag", "allowed_in": "Raman", "gruneisen_parameter": 0.73, "slope_cm-1_per_GPa": 3.4, "kinetic_energy_and_motion": "O 90%; bends Si₃O₉ groups"}, {"frequency_cm-1": 320, "symmetry": "Bu", "allowed_in": "infrared", "gruneisen_parameter": 0.36, "slope_cm-1_per_GPa": 1.7, "kinetic_energy_and_motion": "O 97%; bends Si₃O₉ groups"}, {"frequency_cm-1": 321, "symmetry": "Ag", "allowed_in": "Raman", "gruneisen_parameter": 0.39, "slope_cm-1_per_GPa": 1.9, "kinetic_energy_and_motion": "O 98%; bends Si₃O₉ groups"}, {"frequency_cm-1": 329, "symmetry": "Au", "allowed_in": "infrared", "gruneisen_parameter": 0.53, "slope_cm-1_per_GPa": 2.6, "kinetic_energy_and_motion": "O 94%; bends Si₃O₉ groups"}, {"frequency_cm-1": 332, "symmetry": "Bg", "allowed_in": "Raman", "gruneisen_parameter": 0.59, "slope_cm-1_per_GPa": 2.9, "kinetic_energy_and_motion": "O 96%; bends Si₃O₉ groups"}, {"frequency_cm-1": 336, "symmetry": "Au", "allowed_in": "infrared", "gruneisen_parameter": 0.74, "slope_cm-1_per_GPa": 3.7, "kinetic_energy_and_motion": "O 85%; bends Si₃O₉ groups"}, {"frequency_cm-1": 337, "symmetry": "Bu", "allowed_in": "infrared", "gruneisen_parameter": 0.75, "slope_cm-1_per_GPa": 3.8, "kinetic_energy_and_motion": "O 83%, Si 16%; bends Si₃O₉ groups"}, {"frequency_cm-1": 348, "symmetry": "Bg", "allowed_in": "Raman", "gruneisen_parameter": 0.65, "slope_cm-1_per_GPa": 3.4, "kinetic_energy_and_motion": "O 88%; bends Si₃O₉ groups"}, {"frequency_cm-1": 351, "symmetry": "Ag", "allowed_in": "Raman", "gruneisen_parameter": 0.66, "slope_cm-1_per_GPa": 3.5, "kinetic_energy_and_motion": "O 86%; bends Si₃O₉ groups"}, {"frequency_cm-1": 425, "symmetry": "Bu", "allowed_in": "infrared", "gruneisen_parameter": -0.05, "slope_cm-1_per_GPa": -0.3, "kinetic_energy_and_motion": "O 68%, Si 31%; bends Si₃O₉ groups"}, {"frequency_cm-1": 427, "symmetry": "Au", "allowed_in": "infrared", "gruneisen_parameter": -0.04, "slope_cm-1_per_GPa": -0.3, "kinetic_energy_and_motion": "O 70%, Si 30%; bends Si₃O₉ groups"}, {"frequency_cm-1": 428, "symmetry": "Bg", "allowed_in": "Raman", "gruneisen_parameter": -0.03, "slope_cm-1_per_GPa": -0.2, "kinetic_energy_and_motion": "O 71%, Si 29%; bends Si₃O₉ groups"}, {"frequency_cm-1": 429, "symmetry": "Ag", "allowed_in": "Raman", "gruneisen_parameter": -0.04, "slope_cm-1_per_GPa": -0.2, "kinetic_energy_and_motion": "O 70%, Si 30%; bends Si₃O₉ groups"}, {"frequency_cm-1": 458, "symmetry": "Bg", "allowed_in": "Raman", "gruneisen_parameter": 0.1, "slope_cm-1_per_GPa": 0.7, "kinetic_energy_and_motion": "Si 53%, O 46%; bends Si₃O₉ groups"}, {"frequency_cm-1": 459, "symmetry": "Bu", "allowed_in": "infrared", "gruneisen_parameter": 0.09, "slope_cm-1_per_GPa": 0.6, "kinetic_energy_and_motion": "Si 54%, O 46%; bends Si₃O₉ groups"}, {"frequency_cm-1": 461, "symmetry": "Au", "allowed_in": "infrared", "gruneisen_parameter": 0.52, "slope_cm-1_per_GPa": 3.6, "kinetic_energy_and_motion": "O 79%, Si 21%; bends Si₃O₉ groups"}, {"frequency_cm-1": 465, "symmetry": "Bg", "allowed_in": "Raman", "gruneisen_parameter": 0.5, "slope_cm-1_per_GPa": 3.5, "kinetic_energy_and_motion": "O 77%, Si 23%; bends Si₃O₉ groups"}, {"frequency_cm-1": 475, "symmetry": "Ag", "allowed_in": "Raman", "gruneisen_parameter": 0.56, "slope_cm-1_per_GPa": 4.0, "kinetic_energy_and_motion": "O 80%, Si 20%; bends Si₃O₉ groups"}, {"frequency_cm-1": 476, "symmetry": "Bu", "allowed_in": "infrared", "gruneisen_parameter": 0.55, "slope_cm-1_per_GPa": 3.9, "kinetic_energy_and_motion": "O 79%, Si 20%; bends Si₃O₉ groups"}, {"frequency_cm-1": 520, "symmetry": "Bu", "allowed_in": "infrared", "gruneisen_parameter": 0.39, "slope_cm-1_per_GPa": 3.0, "kinetic_energy_and_motion": "O 81%, Si 19%; bends Si₃O₉ groups"}, {"frequency_cm-1": 537, "symmetry": "Bg", "allowed_in": "Raman", "gruneisen_parameter": 0.44, "slope_cm-1_per_GPa": 3.6, "kinetic_energy_and_motion": "O 89%; bends Si₃O₉ groups"}, {"frequency_cm-1": 544, "symmetry": "Au", "allowed_in": "infrared", "gruneisen_parameter": 0.07, "slope_cm-1_per_GPa": 0.5, "kinetic_energy_and_motion": "O 84%, Si 16%; bends Si₃O₉ groups"}, {"frequency_cm-1": 545, "symmetry": "Ag", "allowed_in": "Raman", "gruneisen_parameter": 0.06, "slope_cm-1_per_GPa": 0.5, "kinetic_energy_and_motion": "O 79%, Si 21%; bends Si₃O₉ groups"}, {"frequency_cm-1": 558, "symmetry": "Au", "allowed_in": "infrared", "gruneisen_parameter": 0.39, "slope_cm-1_per_GPa": 3.2, "kinetic_energy_and_motion": "O 56%, Si 44%; stretches Si–O symmetrically"}, {"frequency_cm-1": 558, "symmetry": "Ag", "allowed_in": "Raman", "gruneisen_parameter": 0.4, "slope_cm-1_per_GPa": 3.3, "kinetic_energy_and_motion": "O 62%, Si 38%; stretches Si–O symmetrically"}, {"frequency_cm-1": 684, "symmetry": "Ag", "allowed_in": "Raman", "gruneisen_parameter": 0.3, "slope_cm-1_per_GPa": 3.0, "kinetic_energy_and_motion": "Si 64%, O 36%; stretches Si–O"}, {"frequency_cm-1": 687, "symmetry": "Bu", "allowed_in": "infrared", "gruneisen_parameter": 0.28, "slope_cm-1_per_GPa": 2.9, "kinetic_energy_and_motion": "Si 63%, O 37%; stretches Si–O"}, {"frequency_cm-1": 687, "symmetry": "Au", "allowed_in": "infrared", "gruneisen_parameter": 0.3, "slope_cm-1_per_GPa": 3.0, "kinetic_energy_and_motion": "Si 62%, O 38%; stretches Si–O"}, {"frequency_cm-1": 692, "symmetry": "Bg", "allowed_in": "Raman", "gruneisen_parameter": 0.28, "slope_cm-1_per_GPa": 2.9, "kinetic_energy_and_motion": "Si 61%, O 38%; stretches Si–O"}, {"frequency_cm-1": 882, "symmetry": "Bg", "allowed_in": "Raman", "gruneisen_parameter": 0.52, "slope_cm-1_per_GPa": 6.8, "kinetic_energy_and_motion": "O 83%, Si 17%; stretches Si–O antisymmetrically"}, {"frequency_cm-1": 882, "symmetry": "Bu", "allowed_in": "infrared", "gruneisen_parameter": 0.52, "slope_cm-1_per_GPa": 6.8, "kinetic_energy_and_motion": "O 83%, Si 17%; stretches Si–O antisymmetrically"}, {"frequency_cm-1": 901, "symmetry": "Bu", "allowed_in": "infrared", "gruneisen_parameter": 0.4, "slope_cm-1_per_GPa": 5.3, "kinetic_energy_and_motion": "O 69%, Si 31%; stretches Si–O"}, {"frequency_cm-1": 904, "symmetry": "Bg", "allowed_in": "Raman", "gruneisen_parameter": 0.41, "slope_cm-1_per_GPa": 5.5, "kinetic_energy_and_motion": "O 68%, Si 32%; stretches Si–O"}, {"frequency_cm-1": 904, "symmetry": "Ag", "allowed_in": "Raman", "gruneisen_parameter": 0.42, "slope_cm-1_per_GPa": 5.6, "kinetic_energy_and_motion": "O 69%, Si 31%; stretches Si–O symmetrically"}, {"frequency_cm-1": 908, "symmetry": "Au", "allowed_in": "infrared", "gruneisen_parameter": 0.42, "slope_cm-1_per_GPa": 5.7, "kinetic_energy_and_motion": "O 69%, Si 31%; stretches Si–O symmetrically"}, {"frequency_cm-1": 951, "symmetry": "Bu", "allowed_in": "infrared", "gruneisen_parameter": 0.4, "slope_cm-1_per_GPa": 5.6, "kinetic_energy_and_motion": "O 88%; stretches Si–O"}, {"frequency_cm-1": 952, "symmetry": "Bg", "allowed_in": "Raman", "gruneisen_parameter": 0.4, "slope_cm-1_per_GPa": 5.6, "kinetic_energy_and_motion": "O 88%; stretches Si–O"}, {"frequency_cm-1": 954, "symmetry": "Ag", "allowed_in": "Raman", "gruneisen_parameter": 0.41, "slope_cm-1_per_GPa": 5.8, "kinetic_energy_and_motion": "O 88%; stretches Si–O"}, {"frequency_cm-1": 954, "symmetry": "Au", "allowed_in": "infrared", "gruneisen_parameter": 0.41, "slope_cm-1_per_GPa": 5.8, "kinetic_energy_and_motion": "O 88%; stretches Si–O"}, {"frequency_cm-1": 961, "symmetry": "Ag", "allowed_in": "Raman", "gruneisen_parameter": 0.37, "slope_cm-1_per_GPa": 5.3, "kinetic_energy_and_motion": "O 69%, Si 31%; stretches Si–O symmetrically"}, {"frequency_cm-1": 961, "symmetry": "Au", "allowed_in": "infrared", "gruneisen_parameter": 0.39, "slope_cm-1_per_GPa": 5.6, "kinetic_energy_and_motion": "O 69%, Si 31%; stretches Si–O symmetrically"}, {"frequency_cm-1": 1024, "symmetry": "Bu", "allowed_in": "infrared", "gruneisen_parameter": 0.43, "slope_cm-1_per_GPa": 6.6, "kinetic_energy_and_motion": "O 51%, Si 49%; stretches Si–O antisymmetrically"}, {"frequency_cm-1": 1032, "symmetry": "Au", "allowed_in": "infrared", "gruneisen_parameter": 0.39, "slope_cm-1_per_GPa": 6.0, "kinetic_energy_and_motion": "O 51%, Si 49%; stretches Si–O antisymmetrically"}, {"frequency_cm-1": 1032, "symmetry": "Bg", "allowed_in": "Raman", "gruneisen_parameter": 0.45, "slope_cm-1_per_GPa": 6.9, "kinetic_energy_and_motion": "O 52%, Si 48%; stretches Si–O antisymmetrically"}, {"frequency_cm-1": 1032, "symmetry": "Ag", "allowed_in": "Raman", "gruneisen_parameter": 0.41, "slope_cm-1_per_GPa": 6.3, "kinetic_energy_and_motion": "O 52%, Si 48%; stretches Si–O antisymmetrically"}, {"frequency_cm-1": 1032, "symmetry": "Bu", "allowed_in": "infrared", "gruneisen_parameter": 0.46, "slope_cm-1_per_GPa": 7.0, "kinetic_energy_and_motion": "O 52%, Si 48%; stretches Si–O antisymmetrically"}, {"frequency_cm-1": 1118, "symmetry": "Bg", "allowed_in": "Raman", "gruneisen_parameter": 0.44, "slope_cm-1_per_GPa": 7.3, "kinetic_energy_and_motion": "O 51%, Si 49%; stretches Si–O antisymmetrically"}], "bulk_modulus_GPa": 67, "percent_change_of_axes_for_1_percent_of_volume": {"a": 0.45, "b": 0.42, "c": 0.19}}, "ground_state": {"method": "r²SCAN", "program": "dft", "energy_above_hull_meV_per_atom": 0, "magnetic_order": "none"}, "notes_on_the_results": {"notes": ["A separate calculation of its harmonic spectrum, by frozen waves, found no imaginary mode at its own wavevectors."]}, "run_times": {"this_property": ["r²SCAN relaxation in a fixed cell, 7 runs (30 atoms, 75 k-points): from 19 s (2 steps) to 38 s (6 steps) on 16 vCPUs (AMD EPYC), summing to 3.4 min.", "r²SCAN DFPT Γ-point phonons with their ground state, 3 runs (30 atoms, 18 k-points): 36 to 47 s each on 16 vCPUs (AMD EPYC), summing to 2.1 min.", "Together these used 89 vCPU-minutes."]}}